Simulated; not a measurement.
{"formula": "Cs3RbTe2O8", "space_group": "P-3m1", "property": "orbital make-up of the electronic states", "method": {"name": "r²SCAN, with Löwdin's projections of the states", "program": "our DFT code", "known_error": "In our tests on 61 crystals, our DFT code and VASP agreed within 0.05 eV on a centre and 1 point on a share nine times in ten, but another choice of orbitals often changes a share by 10 to 60% of itself, and typically moves a centre by 0.1 eV, or by 0.3 for an early metal's d and 0.7 for a metal's p."}, "notes": ["Our DFT code projects the states on free atoms' orbitals, made orthogonal by Löwdin's method, and our own script averages over energy, so counts and shares are approximate.", "A shell's centre is the mean energy of the middle 80% of its filled states, over all its element's atoms, and its marks are the means around their 10% and 90% points. Its count includes its share of the bonds, so a formally empty shell has one too.", "What a shell has below the lowest energy that is counted, as in the 2s bands of N, O and F, is left out, so its count can be short.", "Energies are from the valence-band top, and states are counted down to −12 eV, or −17 for Cs 5p, Rb 4p and Te 5s. A shell may have gaps between its marks, so its centre is a mean and needn't be a level. Weight in a distant band can pull a mark far out, and the centre too.", "The shares of the highest filled and the lowest empty state are means over any states that are degenerate with them. Those within 0.3 eV can differ, since a flatter band nearby can outweigh that state.", "The empty d shell of Cs isn't projected on, so the other atoms' shares take in part of that weight.", "These states are calculated without spin–orbit coupling, which would split Cs 5p, Rb 4p and Te 5p.", "The remaining notes are on the crystal's structure and ground state.", "The gap in r²SCAN is typically 20 to 30% too narrow, by our tests."], "caution": "Some of these results are doubtful; see the notes after them.", "structure": {"cell": {"a": 6.641, "c": 8.495}, "sites": [["Cs", "1a", 0, 0, 0], ["Cs", "2d", "1/3", "2/3", 0.3373], ["Rb", "1b", 0, 0, 0.5], ["Te", "2d", "1/3", "2/3", 0.791], ["O", "2d", "1/3", "2/3", 1.0044], ["O", "6i", 0.1858, 0.8142, 0.7114]], "relaxed_in": "r²SCAN", "starting_structure": "a calculated one, made by putting other elements into a structure from the Materials Project or the Crystallography Open Database and relaxing it with the learned potential PET-OMat"}, "values": {"filled_shells": {"Cs 5p": {"electrons_per_atom": 6.0, "centre_eV": -5.73, "lower_mark_eV": -6.0, "upper_mark_eV": -5.1}, "Rb 4p": {"electrons_per_atom": 6.0, "centre_eV": -8.03, "lower_mark_eV": -8.3, "upper_mark_eV": -6.9}, "Te 5s": {"electrons_per_atom": 0.7, "centre_eV": -7.43, "lower_mark_eV": -8.3, "upper_mark_eV": -6.7}, "Te 5p": {"electrons_per_atom": 1.4, "centre_eV": -3.31, "lower_mark_eV": -3.9, "upper_mark_eV": -2.6}, "O 2p": {"electrons_per_atom": 5.0, "centre_eV": -1.05, "lower_mark_eV": -4.0, "upper_mark_eV": -0.1}}, "shares_within_0.3_eV_of_the_valence_band_top_percent": {"O 2p": 98, "the rest": 2}, "shares_within_0.3_eV_of_the_conduction_band_bottom_percent": {"O 2p": 34, "Te 5s": 17, "the rest": 49}, "shares_of_the_highest_filled_state_percent": {"O 2p": 97, "the rest": 3}, "shares_of_the_lowest_empty_state_percent": {"O 2p": 31, "Te 5s": 15, "the rest": 54}}, "ground_state": {"method": "r²SCAN", "program": "our DFT code", "energy_above_hull_meV_per_atom": 0, "magnetic_order": "none"}, "notes_on_the_results": {"notes": ["The highest energy at which Cs 5p holds most of the states is −5.30 eV, and the next band begins 1.65 eV above that. The highest energy at which Rb 4p holds most of the states is −7.95 eV, and the next band begins 0.35 eV above that.", "The rest of the states lies in shells that aren't named, such as most elements' outer s, or in no orbital, as between the atoms. At the conduction-band bottom it is so large that the named shells are a poor description. Most metals' empty p shells aren't projected on, so their neighbours' counts and shares take in part of that weight."]}, "run_times": {"this_property": ["Our DFT code, r²SCAN single point with density of states (14 atoms, 75 k-points, 700-point k-mesh for the density of states): 17 s on 16 vCPUs (Intel Xeon)."]}}